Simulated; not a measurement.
{"formula": "SrTi4N6", "space_group": "Cmcm", "property": "effective masses", "method": {"name": "r²SCAN without spin–orbit coupling or phonons, as the bare bands' conductivity masses, averaged over each edge's carriers at 300 K", "program": "The DFT code and BoltzTraP2 26.3.1"}, "notes": ["A carrier's mass is the harmonic mean over directions.", "The distance to the next band is the least at one k-point, among the states within 0.1 eV of the edge.", "Coordinates of k are in the reciprocal axes of the conventional cell."], "caution": "Some of these results are doubtful; see the notes after them.", "structure": {"cell": {"a": 3.023, "b": 10.049, "c": 15.934}, "sites": [["Sr", "4c", 0, 0.1508, 0.25], ["Ti", "8f", 0, 0.104, 0.6354], ["Ti", "8f", 0, 0.3705, 0.5479], ["N", "4a", 0, 0, 0], ["N", "4c", 0, 0.8481, 0.25], ["N", "8f", 0, 0.262, 0.0815], ["N", "8f", 0, 0.4746, 0.6462]], "relaxed_in": "r²SCAN", "starting_structure": "a calculated one from the Alexandria database"}, "values": {"electron_mass_mₑ": 1.4, "electron_masses_by_direction_mₑ": {"along a": 0.67, "along c": 2.6, "along b": 3.5}, "electron_density_of_states_mass_mₑ": 2.6, "effective_density_of_conduction_states_at_300_K_per_cm3": 1e+20, "conduction_bottom_at": "zone-boundary point k = (0, 1, 0)", "distance_to_the_next_conduction_band_eV": 0.0, "hole_mass_mₑ": 1.3, "hole_masses_by_direction_mₑ": {"along a": 0.69, "along b": 1.4, "along c": 4.3}, "hole_density_of_states_mass_mₑ": 3.1, "effective_density_of_valence_states_at_300_K_per_cm3": 1.4e+20, "valence_top_at": "near k = (0.2, 0, 0)", "distance_to_the_next_valence_band_eV": 0.0}, "ground_state": {"method": "r²SCAN", "program": "dft", "energy_above_hull_meV_per_atom": 59, "magnetic_order": "none"}, "notes_on_the_results": {"notes": ["The gap of these bands, 0.66 eV, is well under HSE06's with spin–orbit coupling, 1.16, so their edges may be other states than the real ones, or have other shapes.", "The remaining notes are on the crystal's structure and ground state.", "At its size, the gap in r²SCAN is typically 20 to 40% too narrow, by our tests, and can be under half the real one."], "on_the_method": {"known_error": "These bands' gap is far from HSE06's, which our tests don't cover, and a light band's mass can then be off by a factor of two or more."}}, "run_times": {"this_property": ["r²SCAN single point with band energies, 6 runs (22 atoms, 90 k-points): from 12 s (bands at 54 k-points) to 28 s (bands at 320 k-points) on 16 vCPUs (AMD EPYC), summing to 2.1 min.", "r²SCAN single point with band energies (22 atoms, 90 k-points, bands at 1 k-point): 18 s on 4 vCPUs (AMD EPYC).", "BoltzTraP2, band interpolation and Boltzmann transport (22 atoms, 9 bands, 714 irreducible k-points): 20 s on 4 vCPUs (AMD EPYC).", "Together these used 36 vCPU-minutes."]}}